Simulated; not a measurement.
{"formula": "BaMg2Al", "space_group": "Cmcm", "property": "electric field gradients and quadrupole couplings", "method": {"name": "r²SCAN", "program": "dft", "known_error": "In our tests on 74 crystals, 83 quadrupole couplings of various elements lay typically 10% from the measured ones, and within 25% four times in five, though small ones can be far off."}, "notes": ["The gradients are for atoms at rest. Vzz is the tensor's principal value of largest size. A coupling is the size of eQVzz/h, for the isotope's tabulated quadrupole moment Q (Stone, IAEA, INDC(NDS)-0833, 2021)."], "caution": "Some of these results are doubtful; see the notes after them.", "values": {"sites": {"Ba": {"Vzz_1e21_V_per_m2": 10.3, "asymmetry": 0.56, "isotope": "137Ba", "quadrupole_coupling_size_MHz": 58.9, "highest_NQR_line_MHz": 30.9}, "Mg": {"Vzz_1e21_V_per_m2": 1.08, "asymmetry": 0.1, "isotope": "25Mg", "quadrupole_coupling_size_MHz": 5.21, "highest_NQR_line_MHz": 1.56}, "Al": {"Vzz_1e21_V_per_m2": -0.56, "asymmetry": 0.7, "Vzz_axis": "along a", "isotope": "27Al", "quadrupole_coupling_size_MHz": 1.99, "highest_NQR_line_MHz": 0.553}}}, "structure": {"cell": {"a": 4.752, "b": 12.696, "c": 8.125}, "sites": [["Ba", "4c", 0, 0.0567, 0.25], ["Mg", "8f", 0, 0.3334, 0.0614], ["Al", "4c", 0, 0.7773, 0.25]], "relaxed_in": "r²SCAN", "starting_structure": "a calculated one from the Alexandria database"}, "ground_state": {"method": "r²SCAN", "program": "dft", "energy_above_hull_meV_per_atom": 44, "magnetic_order": "none"}, "notes_on_the_results": {"notes": ["By Löwdin's projections, Al's p orbital along the axis of Vzz holds 1.17 electrons, and the two across it 1.11 each on average. These counts move charge from anions to cations, so they compare only between sites with like neighbours, and to about 0.03 electron. In our tests an imbalance of under 0.2 electron followed the gradient poorly.", "At Ba and Mg, a coarser mesh of k-points may change the gradient by up to a quarter, or by 0.04 × 10²¹ V/m² where it is small."]}, "run_times": {"this_property": ["r²SCAN single point with electric field gradients, 2 runs (8 atoms): 11 s (750 k-points) and 15 s (1,600 k-points) on 16 vCPUs (AMD EPYC).", "r²SCAN single point (8 atoms, 384 k-points): 26 s on 4 vCPUs (AMD EPYC).", "Together these used 8.7 vCPU-minutes."]}}